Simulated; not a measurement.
{"formula": "InCl2F", "space_group": "Immm", "property": "spin–orbit splittings at the band edges", "method": {"name": "r²SCAN with spin–orbit coupling", "program": "dft", "known_error": "In our tests on 11 semiconductors with no atom heavier than tellurium, r²SCAN's split-off energies were typically 5% under the measured ones (in Carrier and Wei, arXiv:cond-mat/0403409), while its gaps are usually too narrow, and its spin splittings have had only one test against measurement (Sakano et al., arXiv:1205.3005)."}, "notes": ["The bands, and so the gap, were made self-consistent with spin–orbit coupling, with no atom moved.", "The crystal has an inversion, which with time reversal keeps every level twofold, so no band's spins are split.", "Coordinates of k are in the reciprocal axes of the conventional cell.", "The remaining notes are on the crystal's structure and ground state.", "The gap of a halide in r²SCAN+rVV10 is typically 25 to 35% too narrow, by our tests."], "structure": {"cell": {"a": 3.649, "b": 4.182, "c": 11.602}, "sites": [["In", "2a", 0, 0, 0], ["Cl", "4j", 0.5, 0, 0.1489], ["F", "2d", 0.5, 0, 0.5]], "relaxed_in": "r²SCAN+rVV10", "starting_structure": "a calculated one from the Alexandria database"}, "values": {"r²SCAN_gap_without_the_coupling_eV": 4.02, "r²SCAN_gap_with_the_coupling_eV": 4.01, "valence_top_at": "zone-boundary point k = (0, 0, 1)", "conduction_bottom_at": "Γ", "valence_spin_splitting_meV": 0, "valence_spin_splitting_coefficient_α_eV_Å": 0, "conduction_spin_splitting_meV": 0, "conduction_spin_splitting_coefficient_α_eV_Å": 0}, "ground_state": {"method": "r²SCAN+rVV10", "program": "dft", "energy_above_hull_meV_per_atom": 4, "magnetic_order": "none"}, "notes_on_the_results": {"notes": ["Without the coupling, neither edge is a threefold level that lies clear of the other bands, so no split-off energy is given."]}, "run_times": {"this_property": ["r²SCAN single point, 2 runs (4 atoms): 3 s (120 k-points) and 5 s (400 k-points) on 4 vCPUs (AMD EPYC).", "r²SCAN single point with band energies, 2 runs (4 atoms, 120 k-points): 4 s (bands at 27 k-points) and 5 s (bands at 110 k-points) on 4 vCPUs (AMD EPYC).", "r²SCAN+SOC single point with band energies (4 atoms, 120 k-points, with a search for the band edges over many further k-points): 3 s on 16 vCPUs (AMD EPYC).", "Together these used 1.9 vCPU-minutes."]}}